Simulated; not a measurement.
{"formula": "NbS2", "space_group": "P6_3/mmc", "property": "relaxed structure and formation energy", "method": {"name": "r²SCAN+rVV10", "program": "dft", "known_error": "On layered crystals in our tests, it missed measured formation enthalpies by 0.08 eV per atom and volumes by 1.9% on average. Its competing phases and elements may have used any of our builds. Put on one zero, their energies agreed within 0.13 meV per atom in nine of ten, but about one magnetic run in fifty ended in another state."}, "notes": ["A learned potential took the relaxation's first steps, and DFT finished it. No distortion of lower symmetry was looked for, except any that an order of spins or orbitals brings, so the crystal may be unstable against one.", "The hull is built from a list of measured and predicted phases of these elements, in the same method. Most of those were relaxed by a learned potential and then loosely by DFT, which in a few left the potential's cell as it was.", "In our tests the cohesive energies of 22 transition metals missed by 0.4 eV per atom on average, and a compound carries its elements' errors in proportion.", "The states at the Fermi level are averaged over about 0.1 eV.", "A label such as Nb1 counts that element's sites, in the structure's order.", "A crystal with this formula and space group has been made, but this one began from another, predicted structure, and needn't have the same arrangement of atoms.", "The formation energy is relative to bcc Nb and orthorhombic S₈.", "r²SCAN+rVV10 can give a metal moments that are too large, or that the real one lacks, and can choose the wrong order."], "caution": "Some of these results are doubtful; see the notes after them.", "structure": {"cell": {"a": 3.358, "c": 23.802}, "sites": [["Nb", "2a", 0, 0, 0], ["Nb", "2b", 0, 0, 0.25], ["S", "4f", "1/3", "2/3", 0.0644], ["S", "4f", "1/3", "2/3", 0.6849]], "relaxed_in": "r²SCAN+rVV10", "before_relaxation": {"source": "a guess, made by putting other elements into a known structure and scaling its cell", "space_group": "P6_3/mmc", "cell": {"a": 3.324, "c": 23.56}, "sites": [["Nb", "2a", 0, 0, 0], ["Nb", "2b", 0, 0, 0.25], ["S", "4f", "1/3", "2/3", 0.066], ["S", "4f", "1/3", "2/3", 0.6837]]}}, "values": {"formation_energy_eV_per_atom": -1.208, "energy_above_hull_meV_per_atom": 17, "cohesive_energy_eV_per_atom": 5.52, "band_gap_eV": 0.0, "states_at_fermi_level_per_eV_per_atom": 0.48, "unenhanced_sommerfeld_coefficient_mJ_per_K2_per_mol_of_atoms": 1.13, "density_g_per_cm3": 4.49, "volume_Å3_per_atom": 19.37, "magnetic_order": "antiferromagnetic", "kind_of_order_is_decided_in_this_method": true, "net_moment_μB_per_formula_unit": 0.0, "dimensions_of_bonding": 2, "is_polar": false, "nearest_neighbours_Å": {"Nb–S": 2.47}, "neighbours": {"Nb1": "6 S at 2.47 Å [NbS₆ octahedron, angles 86 to 94°]", "Nb2": "6 S at 2.48 Å and 6 Nb at 3.36 Å [NbS₆ trigonal prism]", "S1": "3 Nb at 2.47 Å", "S2": "3 Nb at 2.48 Å"}, "lowest_mixture_of_other_formulas": [{"formula": "Nb25S48", "space_group": "Cm", "share_of_atoms": 0.901, "formation_energy_eV_per_atom": -1.252, "structure_is_from": "the Materials Project"}, {"formula": "NbS3", "space_group": "P2_1/m", "share_of_atoms": 0.099, "formation_energy_eV_per_atom": -0.973, "structure_is_from": "the Materials Project"}], "energy_above_that_mixture_meV_per_atom": 16}, "measured": ["Measured on NbS2 (phase not stated): Sommerfeld coefficient 3.57 mJ/(K²·mol of atoms).", "Measured on NbS2 (phase not stated): band gap 0 eV (a metal, no gap).", "Measured on NbS2 (2H, P63/mmc): band gap 0 eV (a metal, no gap).", "Measured on NbS2 (phase not stated): cohesive energy 5.68 eV per atom.", "Measured on NbS2 (phase not stated): density 4.4 g/cm³.", "Measured on NbS2 (rhombohedral, R3m): density 4.4 g/cm³ (298 K).", "Measured on NbS2 (phase not stated): formation enthalpy -356 kJ/mol (298.15 K).", "Measured on NbS2 (phase not stated): formation enthalpy -1.23 eV/atom (298.15 K)."], "notes_on_the_results": {"notes": ["Through its 6 S, each Nb shares edges with 6 Nb.", "The strongest bonds, judged by their lengths, form layers, and the shortest contact between those is S–S at 3.46 Å.", "The crystal lies 17 meV per atom above another structure of this formula, one from the Materials Project in space group P6_3/mmc too but with its atoms arranged differently. That structure has a formation energy of −1.225 eV per atom and 19.4 Å³ per atom, and is listed with 6 atoms in its primitive cell. On its own mesh of k-points, that structure's gap is zero in r²SCAN+rVV10 (a full calculation may find another magnetic order, and a gap that differs by about 1 eV).", "In its magnetic order, a distortion shifts atoms by up to 0.01 Å, which is averaged out in the structure that is given."]}, "run_times": {"relaxation_and_ground_state": ["The learned potential PET-MAD, first guess at the structure, which DFT may not use (12 atoms): 18 s on 4 vCPUs (AMD EPYC).", "r²SCAN+rVV10 single point, 4 runs (12 atoms): from 11 s (49 k-points, spin-polarised) to 32 s (200 k-points, spin-polarised, light settings) on 4 vCPUs (Intel Xeon), summing to 78 s.", "r²SCAN+rVV10 single point, 10 runs (spin-polarised, light settings): from 12 s (12 atoms, 288 k-points) to 89 s (48 atoms, 72 k-points) on 16 vCPUs (Intel Xeon), summing to 7.7 min.", "r²SCAN+rVV10 relaxation, 7 runs (spin-polarised): from 24 s (12 atoms, 242 k-points, 6 steps) to 4.0 min (48 atoms, 256 k-points, 4 steps) on 16 vCPUs (Intel Xeon), summing to 11 min.", "r²SCAN+rVV10 single point, 3 runs (spin-polarised, light settings): from 2.2 min (48 atoms, 72 k-points) to 4.8 min (24 atoms, 100 k-points) on 16 vCPUs (Intel Xeon), summing to 9.5 min.", "r²SCAN+rVV10 single point with band energies (48 atoms, 256 k-points, bands at 62 k-points, spin-polarised): 9.0 min on 16 vCPUs (Intel Xeon).", "Together these used 10 vCPU-hours."]}}